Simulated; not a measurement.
{"formula": "Sc2VIr5B2", "space_group": "P4/mbm", "property": "vacancy", "of": {"defect": "B vacancy", "charge": 0}, "method": {"name": "r²SCAN supercell, relaxed in a fixed cell", "program": "dft", "known_error": "In 25 pure metals the vacancy's energy was 0.3 eV from the measured one on average and up to 1.1 eV off; no alloy or metallic compound was checked, and of magnetic compounds only two oxides, whose O vacancies were 0.3 and 0.9 eV too high."}, "notes": ["It is in an antiferromagnetic supercell of 80 atoms that repeats every 11.2 Å.", "In the compound the chemical potential of B is at most its element's, and wherever it is lower, the vacancy costs less by as much.", "The values leave out spin–orbit coupling.", "The remaining notes are on the crystal's structure and ground state.", "r²SCAN can give a metal moments that are too large, or that the real one lacks, and can choose the wrong order."], "values": {"formation_energy_with_its_atom_put_in_its_element_eV": 0.43, "the_same_with_no_atom_moved_eV": 0.71, "element_as": "α-rhombohedral B (space group R-3m)", "change_of_net_moment_muB": 0.0}, "structure": {"cell": {"a": 9.37, "c": 3.065}, "sites": [["Sc", "4g", 0.1765, 0.6765, 0], ["V", "2a", 0, 0, 0], ["Ir", "2c", 0, 0.5, 0.5], ["Ir", "8j", 0.0706, 0.2184, 0.5], ["B", "4g", 0.3775, 0.8775, 0]], "relaxed_in": "r²SCAN", "starting_structure": "a measured one from the Crystallography Open Database"}, "ground_state": {"method": "r²SCAN", "program": "dft", "energy_above_hull_meV_per_atom": 19, "magnetic_order": "antiferromagnetic"}, "notes_on_the_results": {"notes": ["Relaxing moves the nearest atoms: 6 Ir by 0.01 Å outwards.", "A learned potential (PET-OMat) gave DFT its first guess, and found no other low minimum by pushing the atoms around this vacancy."]}, "run_times": {"this_property": ["The learned potential PET-OMat, relaxations of a supercell with a vacancy (79 atoms, 1 defect position): 33 s on 16 vCPUs (AMD EPYC).", "r²SCAN relaxation in a fixed cell, 2 runs (3×3×3 k-mesh, spin-polarised): 5.7 min (79 atoms, 5 steps) and 7.2 min (80 atoms, 4 steps) on 16 vCPUs (Intel Xeon).", "r²SCAN single point, 4 runs (spin-polarised): from 17 s (20 atoms, 108 k-points) to 21 min (79 atoms, 144 k-points) on 16 vCPUs (Intel Xeon), summing to 26 min.", "Together these used 11 vCPU-hours.", "Its runs, timed or not, include those on the perfect crystal, but not any shared ones behind its element's energy."]}}